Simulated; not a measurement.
{"formula": "La2Bi2O7", "space_group": "P2_1", "property": "relaxed structure and formation energy", "method": {"name": "r²SCAN", "program": "dft", "known_error": "On oxides and halides in our tests, it missed measured formation enthalpies by 0.07 eV per atom and volumes by 1% on average. Its competing phases and elements may have used any of our builds. Put on one zero, their energies agreed within 0.13 meV per atom in nine of ten, but about one magnetic run in fifty ended in another state."}, "notes": ["The values with spin–orbit coupling rest on a further run, with no atom moved. All the others leave it out. In our tests on four compounds of Pb, formation energies lay 0.12 eV per atom below measured enthalpies on average without the coupling, and 0.03 below with it.", "The hull is built from a list of measured and predicted phases of these elements, in the same method. Most of those were relaxed by a learned potential and then loosely by DFT, which in a few left the potential's cell as it was.", "Without spin–orbit coupling, which lowers free atoms of Tl, Pb, Bi and Po, the cohesive energy is too high.", "A label such as La1 counts that element's sites, in the structure's order.", "The formation energy is relative to double hcp La, rhombohedral Bi and O₂ molecules."], "caution": "Some of these results are doubtful; see the notes after them.", "values": {"formation_energy_eV_per_atom": -2.292, "energy_above_hull_meV_per_atom": 61, "cohesive_energy_eV_per_atom": 5.23, "band_gap_eV": 0.85, "gap_is_direct": true, "least_direct_gap_eV": 0.85, "density_g_per_cm3": 7.77, "volume_Å3_per_atom": 15.69, "magnetic_order": "none", "formation_energy_with_spin_orbit_eV_per_atom": -2.209, "band_gap_with_spin_orbit_eV": 0.88, "least_direct_gap_with_spin_orbit_eV": 0.88, "dimensions_of_bonding": 3, "is_polar": true, "nearest_neighbours_Å": {"Bi–O": 2.05, "La–O": 2.36}, "neighbours": {"La1": "7 O at 2.39 to 2.85 Å [1 more O at 3.63 Å]", "La2": "7 O at 2.37 to 2.67 Å [1 more O at 3.37 Å]", "La3 and La4": "8 O at 2.36 to 2.90 Å [more O from 3.30 Å]", "Bi1": "6 O at 2.15 to 2.52 Å", "Bi2 and Bi3": "6 O at 2.05 to 2.22 Å [BiO₆ octahedron, angles 78 to 107°]", "Bi4": "5 O at 2.15 to 2.52 Å", "O1": "2 Bi at 2.05 and 2.52 Å and 2 La at 2.48 and 2.80 Å", "O2, O5 and O11": "1 Bi at 2.10 to 2.13 Å and 3 La at 2.40 to 2.85 Å", "O3 and O8": "2 Bi (1 at 2.15 to 2.20 and 1 at 2.47 to 2.48 Å) and 2 La at 2.36 to 2.58 Å", "O4 and O6": "2 Bi at 2.09 to 2.25 Å (Bi–O–Bi 139 to 141°) and 1 La at 2.46 to 2.62 Å", "O7 and O12": "2 Bi (1 at 2.09 to 2.15 and 1 at 2.45 to 2.52 Å) and 2 La at 2.37 to 2.62 Å", "O9": "2 Bi at 2.21 and 2.22 Å (137° apart) and 2 La at 2.53 and 2.90 Å", "O10": "1 Bi at 2.07 Å and 2 La at 2.39 and 2.57 Å", "O13": "2 Bi at 2.12 and 2.23 Å (122° apart) and 2 La at 2.58 and 2.78 Å", "O14": "1 Bi at 2.21 Å and 3 La (1 at 2.39, 1 at 2.49 and 1 at 2.67 Å)"}, "shortest_distances_of_other_pairs_Å": {"La–Bi": 3.52, "Bi–Bi": 3.81, "La–La": 3.88}, "lowest_mixture_of_other_formulas": [{"formula": "LaBiO4", "space_group": "P2_1/c", "share_of_atoms": 0.436, "formation_energy_eV_per_atom": -2.173, "structure_is_from": "our own calculations"}, {"formula": "La3Bi5O12", "space_group": "I-43m", "share_of_atoms": 0.364, "formation_energy_eV_per_atom": -2.251, "structure_is_by_analogy": true}, {"formula": "La3BiO7", "space_group": "Cmcm", "share_of_atoms": 0.2, "formation_energy_eV_per_atom": -2.929, "structure_is_from": "Alexandria"}], "energy_above_that_mixture_meV_per_atom": 61}, "structure": {"cell": {"a": 8.187, "b": 6.012, "c": 14.307, "beta": 101.31}, "sites": [["La", "2a", 0.1388, 0, 0.0655], ["La", "2a", 0.2667, 0.4458, 0.4364], ["La", "2a", 0.2747, 0.9421, 0.6108], ["La", "2a", 0.3407, 0.4552, 0.8885], ["Bi", "2a", 0.0221, 0.4385, 0.6202], ["Bi", "2a", 0.0663, 0.9346, 0.8162], ["Bi", "2a", 0.4275, 0.4578, 0.1753], ["Bi", "2a", 0.4496, 0.9638, 0.344], ["O", "2a", 0.012, 0.5497, 0.3201], ["O", "2a", 0.0672, 0.213, 0.9081], ["O", "2a", 0.0752, 0.6886, 0.5176], ["O", "2a", 0.1075, 0.6277, 0.7564], ["O", "2a", 0.1393, 0.7339, 0.9403], ["O", "2a", 0.1817, 0.3301, 0.1694], ["O", "2a", 0.2281, 0.0545, 0.4305], ["O", "2a", 0.3064, 0.3314, 0.6025], ["O", "2a", 0.3126, 0.0778, 0.8085], ["O", "2a", 0.3797, 0.7828, 0.13], ["O", "2a", 0.4153, 0.2758, 0.0491], ["O", "2a", 0.4277, 0.5491, 0.3165], ["O", "2a", 0.4445, 0.676, 0.757], ["O", "2a", 0.4546, 0.7054, 0.5422]], "relaxed_in": "r²SCAN", "before_relaxation": {"source": "a calculated one from the Alexandria database", "space_group": "P2_1", "cell": {"a": 8.294, "b": 6.015, "c": 14.478, "beta": 100.49}, "sites": [["La", "2a", 0.1362, 0, 0.0623], ["La", "2a", 0.2643, 0.4438, 0.4353], ["La", "2a", 0.2782, 0.9278, 0.6177], ["La", "2a", 0.3444, 0.4617, 0.8907], ["Bi", "2a", 0.0206, 0.4333, 0.6175], ["Bi", "2a", 0.0663, 0.9442, 0.8157], ["Bi", "2a", 0.4253, 0.4619, 0.1741], ["Bi", "2a", 0.4561, 0.9536, 0.346], ["O", "2a", 0.0217, 0.5855, 0.3195], ["O", "2a", 0.072, 0.2249, 0.9121], ["O", "2a", 0.0738, 0.7043, 0.5158], ["O", "2a", 0.1137, 0.6486, 0.7428], ["O", "2a", 0.1404, 0.7274, 0.9384], ["O", "2a", 0.1804, 0.3282, 0.1652], ["O", "2a", 0.2307, 0.0551, 0.4163], ["O", "2a", 0.293, 0.3144, 0.5967], ["O", "2a", 0.317, 0.0938, 0.8068], ["O", "2a", 0.3731, 0.794, 0.1311], ["O", "2a", 0.4234, 0.2813, 0.0464], ["O", "2a", 0.4271, 0.546, 0.3192], ["O", "2a", 0.4451, 0.6773, 0.7587], ["O", "2a", 0.4469, 0.701, 0.5403]]}}, "notes_on_the_results": {"notes": ["DFT reaches this structure both by itself and after a learned potential has taken the relaxation's first steps. No distortion of lower symmetry was looked for, except any that an order of spins or orbitals brings, so the crystal may be unstable against one.", "Through its 7 to 8 O, each La shares a face with 0 to 1 Bi, edges with 3 to 5 La and 3 to 5 Bi, and corners with 1 to 5 La and 2 to 4 Bi. Through its 5 to 6 O, each Bi shares a face with 0 to 1 La, edges with 3 to 5 La, and corners with 2 to 3 La and 4 to 6 Bi (Bi–O–Bi 113 to 150°).", "Another structure of this formula, one from the Materials Project in space group Fd-3m, lies 2 meV per atom below the crystal, which counts as a tie, and has nearly the same volume.", "No moments survive from a start with parallel spins.", "The band gap is direct, at Γ.", "Spin–orbit coupling changes the gap by at most a third, and on average narrows the direct gaps by under a third of the least one, so the bands are taken not to be inverted by it. Its band edges weren't searched for again with spin–orbit coupling, so its gap with that may be too wide.", "At its size, the gap in r²SCAN is typically 20 to 40% too narrow, by our tests, and can be under half the real one."]}, "run_times": {"relaxation_and_ground_state": ["The learned potential PET-MAD, first guess at the structure, which DFT may not use (44 atoms): 14 s on 4 vCPUs (AMD EPYC).", "r²SCAN single point, 6 runs (44 atoms): from 22 s (18 k-points) to 59 s (64 k-points) on 16 vCPUs (Intel Xeon), summing to 4.1 min.", "r²SCAN relaxation, 2 runs (44 atoms): 31 s (18 k-points, 9 steps) and 1.7 min (32 k-points, 11 steps) on 16 vCPUs (Intel Xeon).", "r²SCAN single point with band energies, 2 runs (44 atoms, 36 k-points): 45 s (bands at 5 k-points) and 2.3 min (bands at 88 k-points) on 16 vCPUs (Intel Xeon).", "r²SCAN+SOC single point with band energies (44 atoms, 18 k-points, bands at 13 k-points): 2.5 min on 16 vCPUs (Intel Xeon).", "Together these used 3.2 vCPU-hours."]}}